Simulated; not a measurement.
{"formula": "Nd3Ir", "space_group": "Pnma", "property": "Bader charges", "method": {"name": "r²SCAN, with Bader's analysis of the density", "program": "our DFT code", "known_error": "In our tests on ten compounds of lanthanides with 4f in the core, our DFT code's charge on the lanthanide was 0.03 to 0.08 e higher than VASP's, and no other element's differed by more."}, "notes": ["A Bader charge is not an oxidation state: in a salt it's usually smaller, and in an alloy it also counts how the atoms share the space.", "Our own script averages the atoms' charges, and gives any maximum of the density on a bond between two like atoms of a non-metal or metalloid to those atoms.", "Electrons between the atoms, as in an electride, count as an atom's unless the density has a maximum there.", "The values leave out spin–orbit coupling.", "The remaining notes are on the crystal's structure and ground state.", "Nd is calculated as trivalent, with its 4f electrons held in the core, so their moment and levels are left out. Its PAW file is pslibrary's, regenerated with an added f projector that was set by agreement with VASP.", "The ground state's values with spin–orbit coupling are our DFT code's without it, plus the changes that VASP finds in r²SCAN, since our DFT code can't add it with our PAW files that hold 4f electrons in the core."], "caution": "The crystal's structure or ground state is in some doubt; see the notes after the results.", "structure": {"cell": {"a": 7.347, "b": 9.898, "c": 6.578}, "sites": [["Nd", "4c", 0.0389, 0.25, 0.1435], ["Nd", "8d", 0.1706, 0.0665, 0.6757], ["Ir", "4c", 0.3804, 0.25, 0.9414]], "relaxed_in": "r²SCAN", "starting_structure": "a calculated one from the Materials Project"}, "values": {"mean_charges_e": {"Nd": 0.81, "Ir": -2.42}, "mean_basin_volumes_Å3": {"Nd": 28.2, "Ir": 34.9}}, "ground_state": {"method": "r²SCAN", "program": "our DFT code", "energy_above_hull_meV_per_atom": 1, "magnetic_order_without_4f_moments": "ferromagnetic", "kind_of_order_is_decided_in_this_method": false}, "notes_on_the_results": {"notes": ["The remaining notes are on the crystal's structure and ground state.", "The magnetic order is undecided, since the lowest states are too close to rank with confidence. DFT often gives a metal weak moments, outside its 4f shells, that the real one lacks, so this one's may not be real. In the real crystal, ordered 4f spins can induce such weak moments, and set their order."]}, "run_times": {"this_property": ["Our DFT code, r²SCAN single point with Bader charges (16 atoms, 200 k-points, spin-polarised): 1.9 min on 16 vCPUs (AMD EPYC)."]}}